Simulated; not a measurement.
{"formula": "LaRh2Ge2", "space_group": "I4/mmm", "property": "surface energy and work function", "of": {"face": "(1 0 1)", "termination": "half a plane of La, with Rh at 0.97 Å beneath it as cut"}, "method": {"name": "r²SCAN on a slab", "program": "dft", "known_error": "In our r²SCAN tests, work functions were 0.2 eV too low on average and up to 0.7 (37 faces of 16 crystals), and five elements' mean surface energies within 21% of measurement; compounds' are untested."}, "notes": ["The surface stress is rough: in our test on one face of a metal, it went from 0.8 to 1.9 N/m with the mesh and the thickness.", "The cut leaves half of one plane on each side, and a face that ends in a whole plane can have very different values.", "The cut breaks 16.7 La–Ge (3.26 Å), 16.7 La–Rh (3.39 Å), 8.3 Rh–Ge (2.46 Å) and 8.3 Rh–Rh (2.96 Å) bonds per nm², for the two new faces together.", "The slab is bare and stoichiometric. A learned potential (PET-OMat) chose its cut and starting positions, from which r²SCAN relaxed it. A reconstruction may have been missed, and no other thickness was tried."], "caution": "The crystal's structure or ground state is in some doubt; see the notes after the results.", "structure": {"cell": {"a": 4.19, "c": 10.648}, "sites": [["La", "2a", 0, 0, 0], ["Rh", "4d", 0, 0.5, 0.25], ["Ge", "4e", 0, 0, 0.3714]], "relaxed_in": "r²SCAN", "starting_structure": "a calculated one from the Materials Project", "slab": {"atoms": 40, "thickness_A": 15.6, "surface_cell": {"a": 4.19, "b": 11.44, "gamma": 90.0}}}, "values": {"surface_energy_J_per_m2": 1.44, "work_function_eV": 3.15, "tensile_surface_stress_averaged_over_directions_N_per_m": 0.4, "outer_atoms_move_out_from_slab_middle_A": {"La": -0.22}}, "ground_state": {"method": "r²SCAN", "program": "dft", "energy_above_hull_meV_per_atom": 0, "magnetic_order": "none"}, "notes_on_the_results": {"notes": ["Another cut of this face gives 1.49 J/m², as the mean of its two sides.", "The remaining notes are on the crystal's structure and ground state.", "Learned potentials relaxed some other structures of this formula and put them higher, and DFT didn't calculate them, so one may still be lower."]}, "run_times": {"this_property": ["The learned potential PET-OMat, first guess at the structure, which DFT may not use (5 atoms): 9 s on 4 vCPUs (AMD EPYC).", "The learned potential PET-OMat, screening and relaxations of candidate slabs, 3 runs (at most 112 atoms): from 37 s (1 face) to 2.6 min (13 faces) on 16 vCPUs (AMD EPYC), summing to 4.0 min.", "r²SCAN relaxation in a fixed cell, 5 runs (cell with vacuum): from 16 s (15 atoms, 81 k-points, 5 steps) to 86 s (40 atoms, 36 k-points, 6 steps) on 16 vCPUs (AMD EPYC), summing to 4.7 min.", "r²SCAN single point, 4 runs: from 14 s (5 atoms, 13×13×13 k-mesh) to 76 s (5 atoms, 2,184 k-points) on 4 vCPUs (AMD EPYC), summing to 3.2 min.", "r²SCAN single point, 6 runs: from 22 s (10 atoms, 1,300 k-points) to 62 s (30 atoms, 91 k-points, cell with vacuum) on 16 vCPUs (AMD EPYC), summing to 4.5 min.", "Together these used 3.8 vCPU-hours.", "These runs were for 5 cuts of its faces together."]}}